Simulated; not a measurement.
{"formula": "Ni8Al2As", "space_group": "Immm", "property": "relaxed structure and formation energy", "method": {"name": "r²SCAN", "program": "dft", "known_error": "On alloys and other crystals with few anions or none in our tests, it missed measured formation enthalpies by 0.05 eV per atom and volumes by 1.5% on average. Its competing phases and elements may have used any of our builds. Put on one zero, their energies agreed within 0.13 meV per atom in nine of ten, but about one magnetic run in fifty ended in another state."}, "notes": ["A learned potential took the relaxation's first steps, and DFT finished it. No distortion of lower symmetry was looked for, except any that an order of spins or orbitals brings, so the crystal may be unstable against one.", "The hull is built from a list of measured and predicted phases of these elements, in the same method. Most of those were relaxed by a learned potential and then loosely by DFT, which in a few left the potential's cell as it was.", "In our tests the cohesive energies of 22 transition metals missed by 0.4 eV per atom on average, and a compound carries its elements' errors in proportion.", "The states at the Fermi level are averaged over about 0.1 eV.", "A label such as Ni1 counts that element's sites, in the structure's order.", "The formation energy is relative to ferromagnetic fcc Ni, fcc Al and black As (not its usual form).", "Our list of phases has no other structure of this formula, so none was compared."], "structure": {"cell": {"a": 4.046, "b": 5.156, "c": 12.217}, "sites": [["Ni", "4g", 0, 0.2584, 0], ["Ni", "4i", 0, 0, 0.1799], ["Ni", "8l", 0, 0.2395, 0.3544], ["Al", "4j", 0.5, 0, 0.3151], ["As", "2b", 0, 0.5, 0.5]], "relaxed_in": "r²SCAN", "before_relaxation": {"source": "a calculated one from the Alexandria database", "space_group": "Immm", "cell": {"a": 4.092, "b": 5.208, "c": 12.367}, "sites": [["Ni", "4g", 0, 0.2588, 0], ["Ni", "4i", 0, 0, 0.1799], ["Ni", "8l", 0, 0.2381, 0.3547], ["Al", "4j", 0.5, 0, 0.3146], ["As", "2b", 0, 0.5, 0.5]]}}, "values": {"formation_energy_eV_per_atom": -0.297, "energy_above_hull_meV_per_atom": 92, "cohesive_energy_eV_per_atom": 4.6, "band_gap_eV": 0.0, "states_at_fermi_level_per_eV_per_atom": 0.57, "unenhanced_sommerfeld_coefficient_mJ_per_K2_per_mol_of_atoms": 1.34, "density_g_per_cm3": 7.8, "volume_Å3_per_atom": 11.58, "magnetic_order": "none", "dimensions_of_bonding": 3, "is_polar": false, "nearest_neighbours_Å": {"Ni–As": 2.23, "Ni–Al": 2.42, "Ni–Ni": 2.46}, "neighbours": {"Ni1": "2 As at 2.42 Å, 8 Ni at 2.49 to 2.69 Å and 2 Al at 2.58 Å", "Ni2": "8 Ni (6 at 2.46 and 2 at 2.57 Å) and 4 Al (2 at 2.58 and 2 at 2.61 Å)", "Ni3": "1 As at 2.23 Å, 3 Al (2 at 2.42 and 1 at 2.47 Å) and 7 Ni (3 at 2.46, 1 at 2.47 and 3 at 2.69 Å)", "Al": "12 Ni at 2.42 to 2.61 Å [anticuboctahedron]", "As": "8 Ni (4 at 2.23 and 4 at 2.42 Å) [AsNi₈ cube]"}, "shortest_distances_of_other_pairs_Å": {"Al–Al": 3.64}, "lowest_mixture_of_other_formulas": [{"formula": "Ni5AlAs", "space_group": "P4/mmm", "share_of_atoms": 0.636, "formation_energy_eV_per_atom": -0.369, "structure_is_by_analogy": true}, {"formula": "Ni3Al", "space_group": "Pm-3m", "share_of_atoms": 0.364, "formation_energy_eV_per_atom": -0.424, "structure_is_from": "the Materials Project"}], "energy_above_that_mixture_meV_per_atom": 92}, "notes_on_the_results": {"notes": ["No lower state came from starting with parallel or opposed spins."]}, "run_times": {"relaxation_and_ground_state": ["The learned potential PET-OMat, first guess at the structure, which DFT may not use (11 atoms): 8 s on 4 vCPUs (AMD EPYC).", "r²SCAN single point, 8 runs (11 atoms): from 10 s (240 k-points, light settings) to 29 s (240 k-points, spin-polarised, light settings) on 4 vCPUs, summing to 2.6 min.", "r²SCAN single point, 4 runs (spin-polarised, light settings): from 14 s (11 atoms, 240 k-points) to 27 s (22 atoms, 144 k-points) on 16 vCPUs (AMD EPYC), summing to 86 s.", "r²SCAN relaxation (11 atoms, 320 k-points, 6 steps): 11 s on 16 vCPUs (Intel Xeon).", "r²SCAN single point with band energies (11 atoms, 432 k-points, bands at 326 k-points): 16 s on 16 vCPUs (AMD EPYC).", "Together these used 41 vCPU-minutes."]}}